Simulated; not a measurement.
{"formula": "Cu3PSe4", "space_group": "I-42m", "property": "self-trapping of a carrier as a small polaron", "of": {"carrier": "electron"}, "method": {"name": "r²SCAN supercell at one k-point, searched from several distortions in PBEsol, with the carrier's self-interaction avoided by taking its energy from an orbital of the distorted, neutral cell and its forces from a run with a twentieth of it, and corrected for the cell's size", "program": "VASP 6.6.1, with our DFT code for the permittivities, and pydefect 0.10.1 for the correction", "known_error": "In 34 cases in oxides and halides, of which only three were free holes, it agreed with measurement on whether a carrier traps itself."}, "notes": ["The remaining notes are on the crystal's structure and ground state.", "r²SCAN puts Cu's and Ag's filled d levels too high, so such a compound's gap is typically 0.6 to 1.1 eV too narrow, and can close."], "caution": "Some of these results are doubtful; see the notes after them.", "values": {"trapping_energy_eV": null}, "structure": {"cell": {"a": 5.497, "c": 10.826}, "sites": [["Cu", "2a", 0, 0, 0], ["Cu", "4d", 0, 0.5, 0.25], ["P", "2b", 0, 0, 0.5], ["Se", "8i", 0.239, 0.239, 0.3767]], "relaxed_in": "r²SCAN", "starting_structure": "a calculated one from the Open Quantum Materials Database"}, "ground_state": {"method": "r²SCAN", "program": "our DFT code", "energy_above_hull_meV_per_atom": 0, "magnetic_order": "none"}, "notes_on_the_results": {"notes": ["The supercell has 48 atoms, and its images lie 10.2 Å apart. In that cell, at one mean-value k-point, away from Γ, VASP relaxed four starting distortions with PBEsol. In r²SCAN, at that k-point, the undistorted cell's lowest empty orbital is 57% on Se, 25% on Cu and 18% on P, counting only what lies within spheres about the atoms, which would miss much of it if it is s-like. The electron's level is the energy of the lowest empty orbital of the distorted, neutral cell.", "Self-trapping energy: not settled, since from one starting structure its level reached the other band edge, which a semilocal gap puts too near, and the method can't follow it there.", "No starting structure that finished left the electron localised.", "Another form of this crystal is 4 meV per atom lower, so this one may be unstable to a distortion that this supercell can't hold."]}, "run_times": {"this_property": ["Our DFT code, r²SCAN single point (8 atoms, 75 k-points): 7 s on 4 vCPUs (AMD EPYC).", "Our DFT code, r²SCAN DFPT permittivity and Born charges with their ground state (8 atoms, 75 k-points): 13 min on 4 vCPUs (AMD EPYC).", "Our DFT code, r²SCAN DFPT Γ-point phonons with their ground state (8 atoms, 75 k-points): 15 min on 16 vCPUs (AMD EPYC)."]}}